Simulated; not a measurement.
{"formula": "BaHfN2", "space_group": "P4/nmm", "property": "phonon spectrum", "method": {"name": "harmonic phonons by finite displacements in r²SCAN", "program": "The DFT code for the forces and phonopy 4.13 for the interpolation, with our own scripts for the force constants and sums", "known_error": "In our tests of r²SCAN on insulators without moments, the highest optical frequency at Γ, without any longitudinal shift, was typically 1.3% from the measured one (91 crystals) and the entropy at 298 K 1.2% (62), with nine in ten within about 6 and 4%, but one soft polar mode was 30% too low."}, "notes": ["The force constants are from frozen waves at 7 distinct wavevectors, on a superlattice that is at least 11 Å across.", "The LO–TO splitting is from Born charges and ε∞ found by perturbation theory with r²SCAN.", "The optical frequencies at Γ are without the shift of the longitudinal modes.", "The sums over the modes are given whether or not the crystal survives to each temperature, and leave out anharmonicity and thermal expansion.", "An instability between the calculated wavevectors could be missed, as could a weak one to a uniform strain.", "The Debye temperature is that of a Debye spectrum with the same mean frequency, and can lie far from the usual one, which rests on the sound waves.", "The dispersion's lines are in the reciprocal axes of the conventional cell, and run from Γ up to the wave that doubles the primitive cell. A point with * is interpolated, which is least sure for the lowest branches, and can make a real mode imaginary. At ζ = 0 the longitudinal modes have their shift for that direction.", "The values leave out spin–orbit coupling.", "The remaining notes are on the crystal's structure and ground state.", "The gap in r²SCAN is typically 20 to 30% too narrow, by our tests."], "values": {"has_imaginary_modes": false, "highest_frequency_cm-1": 753, "optical_frequencies_at_gamma_cm-1": [71, 71, 80, 80, 101, 116, 149, 149, 171, 221, 221, 240, 240, 334, 399, 399, 468, 608, 608, 631, 717], "highest_longitudinal_frequency_at_gamma_cm-1": 748, "frequencies_at_zone_boundary_cm-1": {"Z": [35, 35, 50, 50, 72, 88, 88, 92, 122, 146, 146, 186, 225, 225, 238, 238, 335, 400, 400, 491, 609, 609, 717, 749], "R": [68, 68, 72, 72, 90, 90, 133, 133, 142, 142, 195, 195, 271, 271, 318, 318, 395, 395, 536, 536, 579, 579, 713, 713], "X": [68, 68, 77, 77, 108, 108, 126, 126, 133, 133, 195, 195, 270, 270, 327, 327, 389, 389, 535, 535, 588, 588, 705, 705], "M": [73, 73, 84, 84, 109, 109, 114, 114, 170, 170, 186, 186, 201, 201, 292, 292, 328, 328, 486, 486, 597, 597, 750, 750], "A": [86, 86, 93, 93, 108, 108, 116, 116, 160, 160, 193, 193, 196, 196, 288, 288, 329, 329, 486, 486, 592, 592, 753, 753]}, "dispersion_cm-1": {"(ζ, 0, 0)": {"ζ = 0": [0, 0, 0, 71, 80, 80, 93, 101, 116, 149, 149, 171, 221, 240, 240, 244, 334, 399, 468, 608, 608, 608, 631, 717], "ζ = 1/8*": [25, 34, 48, 76, 78, 79, 90, 108, 121, 150, 159, 172, 227, 245, 257, 268, 327, 413, 458, 599, 604, 608, 648, 715], "ζ = 1/4*": [51, 53, 77, 78, 82, 91, 94, 119, 126, 151, 177, 178, 244, 258, 295, 306, 329, 434, 449, 590, 592, 604, 673, 712], "ζ = 3/8*": [62, 69, 73, 81, 89, 114, 116, 123, 126, 145, 188, 192, 261, 269, 316, 324, 365, 408, 493, 569, 587, 595, 693, 710], "ζ = 1/2": [68, 68, 77, 77, 108, 108, 126, 126, 133, 133, 195, 195, 270, 270, 327, 327, 389, 389, 535, 535, 588, 588, 705, 705]}, "(ζ, ζ, 0)": {"ζ = 0": [0, 0, 0, 71, 80, 80, 93, 101, 116, 149, 149, 171, 221, 240, 240, 244, 334, 399, 468, 608, 608, 608, 631, 717], "ζ = 1/8*": [25, 35, 72, 73, 79, 87, 92, 109, 124, 158, 158, 174, 227, 250, 270, 289, 308, 427, 449, 594, 597, 612, 661, 715], "ζ = 1/4*": [49, 62, 81, 84, 95, 101, 110, 112, 146, 157, 179, 190, 220, 271, 289, 298, 328, 408, 461, 556, 594, 609, 704, 726], "ζ = 3/8*": [66, 75, 87, 88, 107, 111, 111, 112, 152, 165, 195, 196, 205, 237, 287, 309, 317, 359, 480, 509, 596, 600, 738, 744], "ζ = 1/2": [73, 73, 84, 84, 109, 109, 114, 114, 170, 170, 186, 186, 201, 201, 292, 292, 328, 328, 486, 486, 597, 597, 750, 750]}, "(0, 0, ζ)": {"ζ = 0": [0, 0, 0, 71, 71, 80, 80, 116, 142, 149, 149, 171, 221, 221, 240, 240, 334, 399, 399, 493, 608, 608, 717, 748], "ζ = 1/8*": [11, 11, 21, 68, 68, 82, 82, 116, 136, 148, 148, 175, 221, 221, 240, 240, 334, 399, 399, 493, 608, 608, 717, 748], "ζ = 1/4*": [21, 21, 41, 61, 61, 86, 86, 113, 126, 147, 147, 181, 223, 223, 239, 239, 334, 399, 399, 492, 608, 608, 717, 748], "ζ = 3/8*": [30, 30, 54, 54, 60, 88, 88, 102, 122, 146, 146, 185, 225, 225, 238, 238, 335, 400, 400, 491, 609, 609, 717, 749], "ζ = 1/2": [35, 35, 50, 50, 72, 88, 88, 92, 122, 146, 146, 186, 225, 225, 238, 238, 335, 400, 400, 491, 609, 609, 717, 749]}}, "density_of_states": {"bin_width_cm-1": 40, "percent_of_modes": [1, 13, 17, 10, 8, 4, 6, 8, 4, 2, 2, 2, 3, 2, 6, 3, 0, 4, 4]}, "mean_frequency_cm-1": 284, "mean_frequency_by_element_cm-1": {"Ba": 92, "Hf": 168, "N": 439}, "debye_temperature_of_the_mean_frequency_K": 546, "widest_gap_cm-1": 0, "zero_point_energy_meV_per_atom": 52.9, "vibrational_free_energy_meV_per_atom": {"50 K": 52, "100 K": 49, "200 K": 34, "298 K": 10, "600 K": -101, "1000 K": -306}, "vibrational_entropy_J_per_K_mol_atoms": {"50 K": 3.2, "100 K": 9.3, "200 K": 19.4, "298 K": 27.1, "600 K": 42.7, "1000 K": 55.0}, "isochoric_heat_capacity_J_per_K_mol_atoms": {"50 K": 6.1, "100 K": 11.7, "200 K": 17.6, "298 K": 20.5, "600 K": 23.6, "1000 K": 24.4}, "isochoric_specific_heat_at_298_K_J_per_g_K": 0.239, "mean_on_site_force_constant_N_per_m": {"Ba": 78, "Hf": 407, "N": 187}, "rms_displacement_along_one_axis_at_298_K_Å": {"Ba": 0.093, "Hf": 0.061, "N": 0.091}, "rms_displacement_along_one_axis_at_0_K_Å": {"Ba": 0.039, "Hf": 0.027, "N": 0.06}, "rms_displacement_by_axis_at_298_K_Å": {"Ba": {"c": 0.091, "perpendicular to c": 0.094}, "Hf": {"c": 0.063, "perpendicular to c": 0.059}, "N": {"c": 0.093, "perpendicular to c": 0.09}}}, "structure": {"origin_choice": 2, "cell": {"a": 4.132, "c": 8.394}, "sites": [["Ba", "2c", 0.25, 0.25, 0.3486], ["Hf", "2c", 0.25, 0.25, 0.9145], ["N", "2a", 0.75, 0.25, 0], ["N", "2c", 0.25, 0.25, 0.679]], "relaxed_in": "r²SCAN", "starting_structure": "a calculated one from the Materials Project"}, "ground_state": {"method": "r²SCAN", "program": "dft", "energy_above_hull_meV_per_atom": 0, "magnetic_order": "none"}, "notes_on_the_results": {"notes": ["The zone's boundary is listed only where a wave doubles the cell. The softest mode there has 75% of its kinetic energy on Hf, 13% on Ba and 12% on N, and moves the atoms mostly perpendicular to c.", "The spectrum has no gap wider than 6 cm⁻¹."]}, "run_times": {"this_property": ["r²SCAN single point, 9 runs (8 atoms, 256 k-points): 13 to 41 s each on 4 vCPUs (AMD EPYC), summing to 4.7 min.", "r²SCAN single point, 24 runs: from 19 s (16 atoms, 128 k-points) to 96 s (32 atoms, 64 k-points) on 16 vCPUs, summing to 14 min.", "r²SCAN DFPT permittivity and Born charges with their ground state (8 atoms, 100 k-points, further k-points of its own for the field's response): 47 s on 4 vCPUs (AMD EPYC).", "phonopy, phonon spectrum and thermal properties from given force constants (8 atoms): 2 s on 4 vCPUs (AMD EPYC).", "phonopy, phonon density of states from given force constants (8 atoms): 2 s on 4 vCPUs (AMD EPYC).", "phonopy, phonon dispersion from given force constants (8 atoms): 2 s on 4 vCPUs (AMD EPYC).", "Together these used 4.0 vCPU-hours."]}}